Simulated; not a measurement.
{"formula": "Tl5AsSe", "space_group": "P2_1/m", "property": "Bader charges", "method": {"name": "r²SCAN+rVV10, with Bader's analysis of the density", "program": "our DFT code", "known_error": "In our tests on over 100 crystals, our DFT code's and VASP's mean charges of an element differed by 0.01 e in the median, and by about 0.3 e at most, in perchlorates, where our DFT code's match a calculation with all the electrons."}, "notes": ["Sites are numbered by element in the order of the structure's list, and are given only where an element's atoms differ by 0.05 e or more.", "A Bader charge is not an oxidation state: in a salt it's usually smaller, and in an alloy it also counts how the atoms share the space.", "Our own script averages the atoms' charges, and gives any maximum of the density on a bond between two like atoms of a non-metal or metalloid to those atoms.", "Electrons between the atoms, as in an electride, count as an atom's unless the density has a maximum there.", "The values leave out spin–orbit coupling."], "structure": {"cell": {"a": 7.923, "b": 4.279, "c": 12.578, "beta": 88.86}, "sites": [["Tl", "2e", 0.0527, 0.25, 0.1712], ["Tl", "2e", 0.3196, 0.25, 0.8014], ["Tl", "2e", 0.3767, 0.25, 0.3871], ["Tl", "2e", 0.7097, 0.25, 0.9777], ["Tl", "2e", 0.8283, 0.25, 0.4104], ["As", "2e", 0.4375, 0.25, 0.1529], ["Se", "2e", 0.8983, 0.25, 0.6427]], "relaxed_in": "r²SCAN+rVV10", "starting_structure": "a calculated one from the Alexandria database"}, "values": {"mean_charges_e": {"Tl": 0.32, "As": -0.73, "Se": -0.86}, "charges_of_unlike_sites_e": {"Tl1": 0.36, "Tl2": 0.28, "Tl3": 0.34, "Tl4": 0.21, "Tl5": 0.39}, "mean_basin_volumes_Å3": {"Tl": 31.1, "As": 27.4, "Se": 30.4}}, "ground_state": {"method": "r²SCAN+rVV10", "program": "our DFT code", "energy_above_hull_meV_per_atom": 29, "magnetic_order": "none"}, "run_times": {"this_property": ["Our DFT code, r²SCAN+rVV10 single point with Bader charges (14 atoms, 210 k-points): 27 s on 16 vCPUs (Intel Xeon)."]}}